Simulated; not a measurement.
{"formula": "CdCON2H4Cl2", "space_group": "P-1", "property": "point defect", "of": {"defect": "interstitial Cl"}, "method": {"name": "HSE06 supercell at one k-point, with the atoms held where r²SCAN+rVV10 left them after a search in PBEsol, and corrected for its size", "program": "VASP 6.6.1, with our DFT code for the band gap and the permittivities, and pydefect 0.10.1 for the correction"}, "notes": ["Charges from +1 to −1 were calculated, in a supercell of 88 atoms whose images lie 10.4 Å apart. There, at one mean-value k-point, away from Γ, VASP relaxed twelve defect structures with PBEsol, and then, with r²SCAN+rVV10, the best at each charge that the defect held. A relaxation stops, often at its first step in the second functional, once it is predicted to gain under 4 meV more in the first or 8 meV in the second, and that gain is counted. One that runs out of steps may have up to 50 meV left. The size correction (after Kumagai and Oba) uses a static permittivity of 4.6 to 6.9 by axis.", "Only its likeliest places were calculated, so a lower one may have been missed. Only the nearest neighbours are listed, so longer bonds may be left out.", "The remaining notes are on the crystal's structure and ground state.", "The gap in r²SCAN+rVV10 is typically 20 to 30% too narrow, by our tests."], "caution": "Some of these results are doubtful; see the notes after them.", "structure": {"cell": {"a": 3.739, "b": 8.072, "c": 9.648, "alpha": 76.63, "beta": 85.81, "gamma": 83.45}, "sites": [["Cd", "2i", 0.2633, 0.3823, 0.1828], ["C", "2i", 0.3221, 0.9713, 0.3135], ["O", "2i", 0.2145, 0.1228, 0.3245], ["N", "2i", 0.2288, 0.8386, 0.4151], ["N", "2i", 0.4802, 0.0613, 0.8011], ["H", "2i", 0.0828, 0.8579, 0.5041], ["H", "2i", 0.3343, 0.7182, 0.4134], ["H", "2i", 0.3727, 0.182, 0.801], ["H", "2i", 0.3698, 0.964, 0.8697], ["Cl", "2i", 0.19, 0.695, 0.9894], ["Cl", "2i", 0.2933, 0.5015, 0.6816]], "relaxed_in": "r²SCAN+rVV10", "starting_structure": "a measured one from the Crystallography Open Database"}, "values": {"host_band_gap_eV": 5.25, "stable_charges": [1, -1], "transition_levels": [{"charges": "+1/-1", "above_valence_band_eV": 2.0, "below_conduction_band_eV": 3.26}]}, "ground_state": {"method": "r²SCAN+rVV10", "program": "our DFT code", "energy_above_hull_meV_per_atom": 11, "magnetic_order": "none"}, "notes_on_the_results": {"notes": ["VASP then ran HSE06 on three of the defect's structures and on the perfect cell, with the atoms held. Those are the states that were stable in r²SCAN or might become so, and the hybrid hasn't tested any other charge. The valence-band top is the perfect cell's highest level, moved by r²SCAN's step from its k-point to the true top, and the gap of 5.3 eV is HSE06's by our DFT code.", "As the Fermi level rises through the gap, the defect's charge goes from +1 to −1. (+1/−1) lies 2.00 eV above the valence-band top and 3.26 eV below the conduction-band bottom. It takes more than one electron at once (negative U), and there the charge 0 lies 0.16 eV higher.", "Counting from the valence-band top, the study from r²SCAN+rVV10's energies, in the same gap, has (+1/−1) at 1.80 eV.", "At a charge of −1, it has 4 H at 2.49 to 3.35 Å, 2 Cd at 2.50 to 2.67 Å, 2 O at 2.92 to 2.96 Å and 3 C at 2.94 to 3.40 Å, and 2 O atoms have moved 1.0 to 1.2 Å away from it. At a charge of +1, it has 1 N at 1.78 Å, and one H atom has moved 1.5 Å away from it.", "HSE06 often makes so wide a gap too narrow, by a few tenths of an eV or, in the widest, by over 2 eV, so levels may lie further from one edge or both than is given, and one just inside the true gap may be missed."], "on_the_method": {"known_error": "This sort of defect wasn't checked systematically, but donors' levels deeper than 0.1 eV were 0.3 eV from measured ones on average, and anion vacancies' 0.5 eV."}}, "run_times": {"this_property": ["Our DFT code, r²SCAN single point (22 atoms, 36 k-points): 17 s on 4 vCPUs (AMD EPYC).", "Our DFT code, r²SCAN single point (22 atoms, 144 k-points): 12 s on 16 vCPUs (AMD EPYC).", "Our DFT code, r²SCAN single point with band energies, 2 runs (22 atoms, 36 k-points): 7 s (bands at 29 k-points) and 14 s (bands at 131 k-points) on 16 vCPUs (AMD EPYC).", "Our DFT code, HSE06 single point with band energies (22 atoms, 20 k-points, bands at 2 k-points): 46 s on 16 vCPUs (AMD EPYC).", "Our DFT code, r²SCAN single point with band energies (22 atoms, 96 k-points, bands at 4 k-points): 9 s on 16 vCPUs (AMD EPYC).", "Our DFT code, r²SCAN DFPT Γ-point phonons, permittivity and Born charges with their ground state (22 atoms, 36 k-points, further k-points of its own for the field's response): 41 s on 16 vCPUs (AMD EPYC).", "pydefect, finite-size charge corrections, 18 runs: 2 to 3 s each on 4 vCPUs, summing to 40 s.", "Its runs, timed or not, include those on the perfect crystal, and the semilocal search for the defect's structures."]}}